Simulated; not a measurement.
{"formula": "PbFeO(BO3)", "space_group": "Pnma", "property": "the elastic constants, and the bulk, shear and Young's moduli", "method": {"name": "small strains, starting from the crystal as relaxed in optB86b-vdW", "program": "VASP 6.6.1", "run_in": "optB86b-vdW", "as_run": ["VASP strained the relaxed crystal, in optB86b-vdW."], "by_quantity": ["bulk modulus: optB86b-vdW, Hill's mean"], "in_general": "The cell is strained slightly along each independent direction, its atoms are relaxed, and the elastic constants are read from the stresses, in the ground state's own method and magnetic order. The moduli are Hill's means for a dense polycrystal at 0 K. They say how a perfect crystal gives at first, and nothing of when it yields or breaks. Our DFT code, VASP or ABINIT gives the forces and stresses, and our own scripts fit the constants to them. Outside our DFT code they also relax the atoms, and they correct VASP's stress for its cutoff."}, "notes": ["VASP strained the relaxed crystal, in optB86b-vdW."], "structure": {"cell": {"a": 6.565, "b": 5.927, "c": 8.793}, "sites": [["Pb", "4c", 0.0171, 0.25, 0.3495], ["Fe", "4a", 0, 0, 0], ["B", "4c", 0.281, 0.25, 0.7618], ["O", "4c", 0.2062, 0.25, 0.9094], ["O", "4c", 0.3861, 0.25, 0.3992], ["O", "8d", 0.1793, 0.5457, 0.1891]], "relaxed_in": "optB86b-vdW", "starting_structure": "a measured one from the Crystallography Open Database"}, "values": {"bulk_modulus_in_GPa": 77, "shear_modulus_in_GPa": 39, "Young's_modulus_in_GPa": 101}, "notes_on_the_results": {"notes": ["Elastic constants in GPa (atoms relaxed under strains of about 1%, x along a and y in the plane of a and b): C₁₁ = 78.9, C₁₂ = 39.9, C₁₃ = 68.4, C₂₂ = 170, C₂₃ = 73.3, C₃₃ = 147, C₄₄ = 65.5, C₅₅ = 48.0, C₆₆ = 31.6.", "A polycrystal, by Hill's mean: bulk modulus 77.1 GPa, shear modulus 39.4 GPa, Young's modulus 101 GPa, Poisson's ratio 0.28."]}, "run_times": {"this_calculation": ["The learned potential PET-OMat, finite-difference Hessian to precondition DFT's relaxation, 7 runs (28 atoms): 11 to 17 s each on 4 vCPUs (AMD EPYC), summing to 1.7 min.", "VASP, optB86b-vdW relaxation in a fixed cell for the elastic constants, 7 runs (28 atoms, 630 k-points, spin-polarised): from 72 min (2 steps) to 5.2 h (4 steps) on 32 vCPUs, summing to 27 h.", "VASP, optB86b-vdW single point for the elastic constants (28 atoms, 630 k-points, spin-polarised): 47 min on 32 vCPUs (AMD EPYC).", "Together these used 899 vCPU-hours."]}}